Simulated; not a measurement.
{"formula": "YbMg2Bi2", "space_group": "P-3m1", "property": "surface energy and work function", "of": {"face": "(1 1 -2 1)", "termination": "Mg, with Bi at 0.30 Å beneath it as cut"}, "method": {"name": "r²SCAN+rVV10 on a slab", "program": "dft", "known_error": "In our r²SCAN tests, work functions were 0.2 eV too low on average and up to 0.7 (37 faces of 16 crystals), and five elements' mean surface energies within 21% of measurement; compounds' are untested."}, "notes": ["The surface stress is rough: in our test on one face of a metal, it went from 0.8 to 1.9 N/m with the mesh and the thickness.", "The cut breaks 9.3 Mg–Bi (2.90 to 2.97 Å), 6.2 Yb–Bi (3.27 Å) and 4.6 Mg–Mg (3.37 Å) bonds per nm², besides 6.2 Yb–Mg (3.90 Å) contacts, for the two new faces together.", "The slab is bare and stoichiometric. A learned potential (PET-OMat) chose its cut and starting positions, from which r²SCAN+rVV10 relaxed it. A reconstruction may have been missed, and no other thickness was tried.", "The values leave out spin–orbit coupling.", "The remaining notes are on the crystal's structure and ground state.", "r²SCAN binds trivalent Yb too weakly, by about 0.6 eV for each Yb atom beyond its usual error, and divalent YbCl₂ by 0.4, in our tests against measurement."], "caution": "Some of these results are doubtful; see the notes after them.", "structure": {"cell": {"a": 4.721, "c": 7.566}, "sites": [["Yb", "1a", 0, 0, 0], ["Mg", "2d", "1/3", "2/3", 0.3694], ["Bi", "2d", "1/3", "2/3", 0.7623]], "relaxed_in": "r²SCAN+rVV10", "starting_structure": "a measured one from the Crystallography Open Database", "slab": {"atoms": 30, "thickness_A": 13.5, "surface_cell": {"a": 8.18, "b": 8.92, "gamma": 62.7}}}, "values": {"surface_energy_J_per_m2": 0.89, "work_function_eV": 4.13, "tensile_surface_stress_averaged_over_directions_N_per_m": 0.9, "outer_atoms_move_out_from_slab_middle_A": {"Mg": -0.93}}, "ground_state": {"method": "r²SCAN+rVV10", "program": "dft", "energy_above_hull_meV_per_atom": 0, "magnetic_order": "none"}, "notes_on_the_results": {"notes": ["Relaxing forms new Mg–Mg bonds of 3.06 Å in place of severed ones.", "It moves Mg atoms by up to 2.0 Å, so the values are of a face that has rearranged, and may no longer end as it was cut.", "The remaining notes are on the crystal's structure and ground state.", "r²SCAN puts ytterbium's filled 4f states too high, which often closes a gap. In that functional the crystal's electrons nearly fill whole bands, so the real one may well be a semiconductor.", "Spin–orbit coupling takes the ground state's density of states at the Fermi level from 0.09 to 2.25 per eV per atom. So large a change may come from a sharp peak, and is then unreliable."]}, "run_times": {"this_property": ["The learned potential PET-OMat, first guess at the structure, which DFT may not use (5 atoms): 7 s on 4 vCPUs (Intel Xeon).", "The learned potential PET-OMat, screening and relaxations of candidate slabs, 3 runs (at most 112 atoms): from 18 s (1 face) to 2.6 min (12 faces) on 16 vCPUs, summing to 4.0 min.", "r²SCAN+rVV10 relaxation in a fixed cell, 3 runs (cell with vacuum): from 9 s (10 atoms, 64 k-points, 5 steps) to 3.4 min (30 atoms, 25 k-points, 8 steps) on 16 vCPUs (Intel Xeon), summing to 6.2 min.", "r²SCAN+rVV10 single point, 4 runs: from 36 s (5 atoms, 1,421 k-points) to 2.9 min (30 atoms, 49 k-points, cell with vacuum) on 16 vCPUs (Intel Xeon), summing to 5.2 min.", "r²SCAN+rVV10 single point, 2 runs: 25 s (5 atoms, 1,296 k-points) and 28 s (10 atoms, 144 k-points, cell with vacuum) on 4 vCPUs (Intel Xeon).", "r²SCAN+rVV10 single point with band energies (20 atoms, 84 k-points, bands at 26 k-points, cell with vacuum): 2.3 min on 16 vCPUs (Intel Xeon).", "Together these used 4.8 vCPU-hours.", "These runs were for 3 cuts of its faces together."]}}